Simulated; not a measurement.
{"material": "amorphous La₂Si₂O₇", "defect": "Zn in place of La", "method": "These results are calculated by density functional theory, in the hybrid HSE06 unless a key names another functional. The film is modelled by 6 periodic cells, with no surface, which were chosen from 8 for a low energy, a wide gap and few dangling bonds. First the learned potential PET-MAD-S 1.6 quenched them from the melt at about 70 K/ps, with springs to keep hot anions from pairing. r²SCAN then aged each by keeping whichever of over 100 local disturbances lowered it, and r²SCAN+rVV10 relaxed it to zero stress. Plain r²SCAN then relaxed its atoms once more. Each site is a random La atom of a cell. The film only relaxes about the defect, and isn't melted or annealed with it, so an impurity that was there during growth may be bonded otherwise. Our plane-wave PAW DFT code relaxed each charge at fixed volume and spin, first in r²SCAN (500 eV) from distorted starts and from the neighbouring charges' structures, and then in HSE06 (450 eV) from the best of those, at Γ. Spin–orbit coupling and zero-point motion are left out. Charged cells have Kumagai and Oba's correction, and vertical levels that of Gake et al., both in our own code, with the film's dielectric constants from perturbation theory in r²SCAN, at Γ in one to three of its cells.", "known_error": "In our tests, mostly on vacancies, H and main-group guests in oxides and nitrides, a site's thermodynamic level in HSE06 moved by 0.05 eV in VASP at the same structures (root mean square), by 0.2 in a cell four times as large, and by 0.2 with 60% more starts, which moved a mean of six sites by 0.1. Most hardly moved, and a few by 1 eV or more. Those starts moved HSE06's vertical levels by 0.4 eV, and formation energies in both HSE06 and r²SCAN by 0.2, apart from two sites in Si₃N₄. Where we compared them, HSE06's gaps of such cells lay from about 1.5 eV under measured ones (SiO₂ and AlN) to about 1 over (Nb₂O₅), so whether a level near an edge is in a real film's gap isn't settled.", "check_against_measurements": "In HSE06, eleven vertical levels in amorphous oxides were 0.9 eV from measured absorption, photoemission and detrapping energies (root mean square), which misses our bar of 0.6, though an absorption also has the attraction that these leave out. The error in a change was 1.2 eV, against 2.1 for predicting none. HSE06's thermodynamic levels in two silicate glasses failed against redox potentials in melts: under 80% of pairs were in order, and changes were worse than predicting none. A melt compensates each charge and these cells don't, and the errors follow the defect's charge, by about 1 eV for each unit.", "definitions": "A level is the Fermi level at which two relaxed charges are equal in energy, whatever barrier lies between them. A vertical level keeps the atoms of its first charge, and has no attraction between electron and hole. Each method's edges are its own highest filled and lowest empty levels of the same cell with nothing added. They can be tail states, and they and the film's own traps can lie on the miscoordinated atoms that a fast quench leaves. U is the level at which a charge gains an electron less that at which it loses one. It is given only at sites where every carrier is on or beside the defect, and the spin on the Zn changes in both steps with no bond between anions made or broken, so its mean needn't be the difference of the mean levels. A carrier counts as spread if under about half of it lies in a sphere of 15 atoms' volume. So small a cell can't hold a shallow, hydrogen-like state. A state with no unpaired electron is spin-restricted. Each method has its own state of each charge, which is the lowest that it found, except that one with a spread carrier has to be 0.7 eV lower to count, and one with a carrier trapped elsewhere 0.5 eV. Charges that weren't tried can be lower, as the film itself can trap further carriers. A bond is any contact within 0.45 Å of the covalent radii's sum that no third atom bridges at over 80°. Formation energies have the Fermi level at the method's own valence edge, and exchange atoms with hcp Zn and double hcp La. They leave out what the glass itself gained, where undoing the defect shows a gain. If the Zn held all the change, its formal valence would be the charge plus 3. An atom's spin or share is that in its Voronoi cell.", "charges_tried": ["0", "−1"], "site": "2 of 6", "place_angstrom": [10.99, 10.38, 5.57], "bonds_of_the_La_that_was_there_in_r2scan": "O at 2.25, O at 2.33, O at 2.42, O at 2.47, O at 2.51, O at 2.85, O at 3.16 Å", "the_host_cells_atoms_by_number_of_bonds_in_r2scan": {"La": {"6": 3, "7": 6, "8": 11}, "O": {"2": 3, "3": 46, "4": 21}, "Si": {"4": 20}}, "structure_before_relaxing_made_from_the_r2scan_host": {"lattice_angstrom": [[11.827, -0.189, -0.436], [-0.199, 11.083, 0.387], [-0.418, 0.364, 11.994]], "positions_angstrom": {"La1": [1.03, 6.84, 3.81], "La2": [10.43, 5.67, 6.01], "La3": [8.43, 5.66, 9.57], "La4": [3.99, 1.27, 1.88], "La5": [2.91, 9.39, 6.31], "La6": [5.82, 4.3, 0.14], "La7": [7.05, 10.59, 5.03], "La8": [8.84, 6.11, 2.24], "La9": [1.8, 6.75, 9.69], "La10": [2.69, 10.22, 9.88], "La11": [7.77, 9.98, 1.3], "La12": [11.55, 1.12, 1.29], "La13": [2.99, 3.25, 8.86], "La14": [9.23, 2.0, 6.92], "La15": [5.1, 6.84, 8.0], "La16": [2.03, 3.06, 4.61], "La17": [5.8, 3.87, 4.61], "La18": [10.89, 8.59, 11.68], "La19": [8.29, 9.49, 8.28], "O20": [2.77, 7.09, 5.68], "O21": [8.95, 10.99, 6.29], "O22": [1.11, 5.15, 5.8], "O23": [4.07, 0.0, 7.26], "O24": [2.17, 2.31, 6.85], "O25": [2.13, 4.99, 2.81], "O26": [11.23, 2.18, 9.66], "O27": [1.05, 8.43, 1.99], "O28": [6.11, 4.75, 8.75], "O29": [0.45, 8.97, 9.79], "O30": [10.27, 4.05, 8.0], "O31": [6.45, 2.63, 1.75], "O32": [5.21, 0.39, 9.42], "O33": [1.73, 1.18, 9.04], "O34": [5.89, 10.26, 2.7], "O35": [4.79, 6.58, 1.01], "O36": [1.58, 9.41, 4.34], "O37": [9.56, 0.3, 8.83], "O38": [3.09, 4.09, 12.76], "O39": [-0.1, 6.92, 8.24], "O40": [9.83, 8.36, 1.66], "O41": [7.16, 8.4, 6.33], "O42": [2.78, 8.4, 11.36], "O43": [4.95, 7.71, 3.37], "O44": [5.21, 2.36, 7.78], "O45": [7.23, 3.42, 6.64], "O46": [10.95, 10.37, 3.06], "O47": [11.35, 2.41, 3.29], "O48": [6.78, 0.2, 7.2], "O49": [1.0, 4.36, 9.55], "O50": [6.89, 7.72, 9.32], "O51": [4.47, 0.16, -0.29], "O52": [9.88, 7.75, 9.54], "O53": [4.22, 6.35, 10.51], "O54": [8.41, 6.4, 4.69], "O55": [9.17, 1.73, 11.07], "O56": [7.08, 7.73, 1.85], "O57": [10.85, 7.92, 4.13], "O58": [8.65, 9.45, 3.68], "O59": [6.31, 5.38, 2.65], "O60": [6.08, 6.04, 5.99], "O61": [8.91, 3.49, 2.67], "O62": [4.16, 2.32, 3.9], "O63": [11.52, 1.29, 6.61], "O64": [6.67, 1.3, 11.32], "O65": [3.29, 8.36, 8.47], "O66": [7.57, 3.89, 11.29], "O67": [4.69, 9.82, 4.89], "O68": [1.9, 2.44, 2.27], "O69": [10.53, 5.81, 0.51], "O70": [3.0, 5.49, 7.84], "O71": [7.98, 9.22, 11.2], "O72": [10.54, 4.64, 10.42], "O73": [7.57, 2.56, 9.08], "O74": [4.69, 2.82, 10.55], "O75": [8.45, 6.34, 7.27], "O76": [5.42, 8.64, 11.3], "O77": [10.81, 5.09, 3.42], "O78": [3.41, 9.66, 2.52], "O79": [0.43, 6.75, 11.61], "O80": [10.78, 11.03, 11.55], "O81": [7.37, 1.86, 4.06], "O82": [1.22, 10.73, 7.26], "O83": [10.42, 8.93, 7.3], "O84": [7.2, 6.57, 11.58], "O85": [9.87, 3.5, 5.2], "O86": [1.48, 11.13, 2.13], "O87": [0.69, 4.02, 0.8], "O88": [3.65, 4.54, 5.53], "O89": [8.69, 1.0, 1.83], "Si90": [10.1, 8.98, 3.14], "Si91": [1.76, 9.68, 2.75], "Si92": [4.15, 7.63, 11.54], "Si93": [7.51, 6.82, 5.98], "Si94": [6.5, 3.36, 8.05], "Si95": [2.63, 5.58, 6.24], "Si96": [6.91, 8.04, 10.94], "Si97": [-0.56, 5.61, 12.13], "Si98": [1.21, 1.16, 7.49], "Si99": [10.27, 0.93, 10.11], "Si100": [11.28, 3.74, 9.22], "Si101": [10.29, 3.56, 3.65], "Si102": [7.83, 2.18, 2.52], "Si103": [4.75, 9.32, 3.36], "Si104": [7.74, 2.42, 10.74], "Si105": [2.14, 3.92, 1.61], "Si106": [5.8, 6.87, 2.28], "Si107": [11.1, 8.06, 8.48], "Si108": [5.38, 0.68, 7.8], "Si109": [5.1, 1.28, 10.8], "Zn110": [10.99, 10.38, 5.57]}}, "gap_in_hse06_ev": 5.89, "gap_in_r2scan_ev": 4.62, "levels": [{"charges": "0/−1", "above_valence_edge_in_hse06_ev": 0.89, "below_conduction_edge_in_hse06_ev": 5.0, "above_valence_edge_in_r2scan_ev": 0.45, "notes_on_hse06": ["Here the spin changes on the atoms beside the Zn, and hardly on the Zn itself."]}], "vertical_levels": [{"from_charge": "0", "to_charge": "−1", "above_valence_edge_in_hse06_ev": 3.08, "below_conduction_edge_in_hse06_ev": 2.82}, {"from_charge": "−1", "to_charge": "0", "above_valence_edge_in_hse06_ev": 0.01, "below_conduction_edge_in_hse06_ev": 5.89}], "gained_by_the_glass_itself_in_hse06_ev": 0.04, "states_in_hse06": [{"charge": "0", "unpaired_electrons": 1, "carriers": "on or beside the defect", "lowest_of_the_charges_tried_at_fermi_levels": "below 0.89 eV", "formation_energy_in_r2scan_ev": 6.58, "bonds_of_the_added_Zn": "O at 1.98, O at 2.00, O at 2.04, O at 2.10, O at 2.11 Å", "atoms_with_most_spin": [{"atom": "O46", "spin": 0.52, "from_the_added_atom_angstrom": 2.0, "bonds": "Si at 1.66, Zn at 2.04, La at 2.79 Å"}, {"atom": "O86", "spin": 0.4, "from_the_added_atom_angstrom": 3.7, "bonds": "Si at 1.63, La at 2.34 Å"}], "unpaired_electrons_tried_in_either_method": [1], "starts": {"HSE06": 3, "r²SCAN": 10}, "largest_force_ev_per_angstrom": 0.036, "relaxed_positions_of_atoms_that_moved_over_0.15_angstrom": {"La1": [0.8, 6.58, 3.33], "La2": [10.55, 5.62, 6.1], "La4": [4.29, 1.4, 1.86], "La6": [5.89, 4.29, -0.04], "La8": [8.84, 6.14, 2.48], "La12": [11.28, 0.95, 1.43], "La16": [2.1, 2.97, 4.49], "La18": [10.84, 8.8, 11.64], "O20": [3.5, 7.08, 6.11], "O22": [1.27, 5.58, 5.65], "O24": [2.0, 2.39, 6.77], "O25": [2.17, 4.73, 2.76], "O26": [11.11, 2.29, 9.6], "O27": [1.04, 8.62, 1.84], "O30": [10.22, 4.2, 8.07], "O33": [1.73, 1.1, 8.9], "O34": [5.73, 10.42, 2.7], "O35": [4.93, 6.48, 0.96], "O36": [1.7, 8.56, 4.31], "O38": [3.2, 4.0, 12.71], "O40": [10.11, 9.76, 1.61], "O43": [4.77, 7.88, 3.11], "O46": [10.86, 10.38, 4.06], "O54": [8.55, 6.41, 4.8], "O57": [10.55, 7.74, 3.24], "O58": [8.48, 9.46, 3.57], "O59": [6.3, 5.53, 2.89], "O60": [6.22, 5.97, 6.07], "O63": [11.41, 1.25, 6.75], "O68": [1.95, 2.19, 2.04], "O69": [10.78, 5.84, 0.83], "O71": [8.13, 9.06, 11.42], "O72": [10.51, 4.76, 10.51], "O75": [8.58, 6.44, 7.32], "O77": [10.77, 5.07, 3.59], "O78": [3.19, 10.03, 2.7], "O80": [11.07, 11.19, 11.48], "O82": [1.09, 10.81, 6.95], "O85": [9.95, 3.42, 5.29], "O86": [0.85, 10.9, 3.33], "O87": [0.83, 4.05, 0.66], "Si90": [10.03, 9.25, 3.18], "Si91": [1.64, 9.51, 3.02], "Si95": [2.79, 5.65, 6.24], "Si103": [4.59, 9.47, 3.37], "Si105": [2.2, 3.71, 1.49], "Zn110": [10.84, 10.55, 6.1]}}, {"charge": "−1", "unpaired_electrons": 0, "lowest_of_the_charges_tried_at_fermi_levels": "above 0.89 eV", "formation_energy_in_r2scan_ev": 7.03, "correction_included_in_hse06_ev": 0.3, "bonds_of_the_added_Zn": "O at 1.98, O at 2.00, O at 2.04, O at 2.12, O at 2.17 Å", "unpaired_electrons_tried_in_either_method": [0], "starts": {"HSE06": 2, "r²SCAN": 7}, "largest_force_ev_per_angstrom": 0.006, "relaxed_positions_of_atoms_that_moved_over_0.15_angstrom": {"La1": [0.79, 6.65, 3.36], "La8": [8.91, 6.11, 2.46], "La12": [11.47, 0.75, 1.66], "La18": [10.8, 8.85, 11.58], "O20": [3.49, 7.12, 6.08], "O22": [1.29, 5.57, 5.64], "O24": [1.99, 2.41, 6.77], "O25": [2.26, 4.88, 2.8], "O26": [11.07, 2.31, 9.61], "O27": [1.04, 8.53, 1.74], "O29": [0.48, 9.11, 9.72], "O30": [10.19, 4.24, 8.1], "O33": [1.7, 1.13, 8.9], "O36": [1.78, 8.66, 4.18], "O37": [9.63, 0.2, 8.93], "O38": [3.26, 3.96, 12.82], "O40": [10.14, 9.62, 1.68], "O43": [5.11, 7.74, 3.37], "O46": [10.95, 10.35, 4.03], "O51": [4.35, 0.27, -0.32], "O52": [9.91, 7.88, 9.43], "O57": [10.57, 7.68, 3.42], "O58": [8.48, 9.4, 3.61], "O61": [8.9, 3.49, 2.82], "O63": [11.4, 1.26, 6.7], "O67": [4.55, 9.89, 4.82], "O68": [1.81, 2.4, 2.11], "O69": [10.84, 5.91, 0.85], "O71": [8.13, 9.08, 11.36], "O72": [10.5, 4.75, 10.56], "O77": [10.81, 5.02, 3.59], "O78": [3.47, 9.54, 2.36], "O79": [0.26, 7.01, 11.43], "O80": [11.03, 11.24, 11.55], "O82": [1.1, 10.82, 6.96], "O83": [10.48, 8.99, 7.18], "O85": [9.92, 3.44, 5.34], "O86": [1.52, 11.01, 2.8], "O87": [1.03, 4.33, 0.58], "Si90": [10.06, 9.22, 3.29], "Si91": [1.87, 9.45, 2.76], "Si95": [2.81, 5.67, 6.23], "Si97": [-0.47, 5.8, 12.14], "Si98": [1.13, 1.14, 7.35], "Si100": [11.21, 3.88, 9.31], "Si107": [11.16, 8.18, 8.39], "Zn110": [10.82, 10.56, 5.99]}}]}